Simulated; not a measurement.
{"material": "amorphous In₇₅Si₁₉Sn₆ oxide", "nominal_atomic_percent": {"In": 28.57, "O": 61.9, "Si": 7.24, "Sn": 2.29}, "how_its_cells_were_made": "The learned potential PET-MAD-S 1.6 cooled 6 melts of about 98 atoms (starting temperature 3100 to 4100 K) at 68 to 90 K/ps, with its pressure corrected to DFT's, to 45% of their starting temperature, and then to 300 K in a few ps. VASP, in r²SCAN+rVV10 without spin, then relaxed each glass's atoms and volume at 0 K. Springs kept the hot anions from pairing. So fast a quench leaves more disorder than a real glass has, and the composition may really crystallise or unmix.", "cell": "Number 6 of 6. One cell's values scatter about the glass's.", "atoms_in_the_cell": {"In": 28, "O": 60, "Si": 7, "Sn": 2}, "structure": {"method": "A learned potential's quench, last relaxed in r²SCAN+rVV10 by our DFT code.", "cubic_cell_side_angstrom": 10.836, "positions_angstrom": {"In": [[0.59, 8.37, 4.63], [2.37, 2.44, 9.66], [8.44, 9.27, 4.8], [7.65, 9.14, 8.55], [1.87, 1.28, 4.15], [5.24, 9.72, 6.49], [1.34, 5.56, 8.09], [6.37, 6.42, 4.4], [7.78, 1.19, 7.18], [9.86, 7.45, 10.12], [6.44, 8.57, 1.85], [10.7, 2.76, 1.39], [5.68, 3.54, 9.63], [1.32, 5.34, 0.59], [4.81, 10.31, 9.83], [4.65, 2.24, 6.9], [6.41, 3.56, 1.91], [10.45, 0.49, 9.59], [7.24, 4.79, 7.19], [9.03, 6.14, 2.46], [3.61, 9.34, 3.58], [2.3, 0.0, 7.19], [4.3, 7.1, 8.89], [7.64, 0.88, 0.33], [2.41, 8.21, 0.24], [6.9, 6.26, 10.47], [4.38, 6.03, 1.74], [0.0, 10.06, 1.89]], "O": [[7.41, 9.81, 6.55], [2.48, 6.16, 9.82], [5.78, 4.61, 5.39], [6.53, 2.29, 3.59], [5.6, 10.34, 3.51], [7.3, 0.31, 9.06], [9.75, 8.33, 6.14], [0.37, 8.39, 0.54], [5.86, 5.56, 8.6], [3.77, 2.79, 5.13], [2.98, 6.64, 7.21], [1.14, 3.53, 8.22], [4.92, 7.63, 3.01], [1.76, 3.34, 0.58], [3.92, 3.25, 8.58], [0.21, 7.26, 8.24], [9.1, 3.94, 8.04], [7.54, 7.91, 3.58], [6.53, 2.87, 7.72], [7.02, 5.47, 2.58], [3.19, 1.32, 2.62], [8.26, 5.88, 5.78], [10.81, 4.71, 6.1], [5.59, 8.77, 8.36], [2.44, 6.7, 1.7], [9.16, 4.29, 3.95], [6.14, 2.22, 0.31], [7.94, 4.42, 10.32], [1.25, 1.59, 6.07], [9.92, 9.1, 3.38], [10.47, 5.32, 9.87], [1.22, 0.63, 0.92], [1.52, 0.7, 8.95], [10.49, 4.87, 1.68], [6.35, 10.06, 0.48], [3.53, 10.36, 5.48], [3.28, 9.77, 1.46], [8.13, 7.21, 9.0], [9.44, 10.75, 0.45], [9.79, 1.17, 7.77], [10.77, 1.79, 3.27], [10.32, 6.52, 4.18], [3.38, 5.4, 4.96], [4.57, 4.29, 2.99], [3.23, 8.95, 9.39], [5.0, 7.51, 5.76], [4.31, 0.39, 7.89], [1.08, 9.28, 6.73], [8.89, 2.41, 5.77], [8.51, 2.43, 1.82], [8.32, 7.36, 0.88], [9.87, 9.4, 8.67], [8.0, 0.37, 4.04], [9.95, 2.65, 10.23], [6.02, 0.96, 5.75], [5.4, 4.79, 0.44], [5.22, 7.44, 0.19], [2.56, 7.78, 4.75], [3.65, 1.02, 10.77], [1.53, 10.03, 3.57]], "Si": [[3.48, 6.84, 5.68], [6.37, 0.77, 4.15], [2.84, 0.53, 1.26], [9.38, 4.08, 9.65], [9.68, 5.33, 5.1], [10.65, 8.61, 7.45], [4.39, 4.18, 4.59]], "Sn": [[8.83, 2.29, 3.8], [10.62, 2.79, 6.92]]}}, "density": {"method": "The volume that VASP's r²SCAN+rVV10 gave after the learned potential's quench.", "known_error": "It was 4% from the measured density (root mean square) in 45 oxide glasses and dense films.", "g_per_cm3": 6.01}, "thermal_conductivity": {"method": "Calculated by the harmonic theory of Allen and Feldman, in r²SCAN+rVV10 without spin, by our plane-wave PAW DFT code. That relaxed the cell's atoms again at its volume, to 0.003 eV/Å, and found its force constants by perturbation theory, at 500 eV and Γ. They were interpolated to 4×4×4 wavevectors, with the long-ranged forces of the Born charges. A mode's diffusivity sums its couplings to the others by the heat flux, and we gave that sum's delta function a Gaussian's standard deviation of 1.1 meV, which is four spacings of the lower half of the modes. The modes have Bose–Einstein statistics, and the structure is frozen at every temperature. Anharmonicity, the long free paths of sound waves, any electrons' heat and a film's interfaces are left out.", "known_error": "It usually reads low, and it failed its check on films. For about 55 bulk oxide glasses at room temperature, it gave a median 0.8 of the measured value, and 0.65 to 1.1 for eight in ten. About a quarter of those were measured as diffusivities, which we multiplied by our own heat capacities. For 19 oxide and nitride films the median was 0.8 too, but that range was 0.5 to 1.6, and it predicted the changes between one laboratory's films no better than assuming none. In–Zn and In–Ga–Zn oxides read 0.45 to 0.75, and no oxide of Hf or Zr could be checked. Other temperatures are nearly unchecked, and the cold values can be much lower still, as Si₃N₄'s was at 100 K.", "at_300_k_w_per_m_k": 0.677, "along_x_y_and_z_at_300_k_w_per_m_k": [0.652, 0.638, 0.741], "by_temperature_w_per_m_k": {"100 K": 0.398, "150 K": 0.512, "200 K": 0.589, "250 K": 0.641, "300 K": 0.677, "400 K": 0.721, "500 K": 0.745, "600 K": 0.76}}, "dielectric_response": {"method": "Perturbation theory in r²SCAN+rVV10 by our DFT code, on a shifted 2×2×2 mesh, with the ions' part from the harmonic modes at Γ. One soft mode can dominate that part in a cell.", "known_error": "These weren't themselves checked against measurements. In 356 oxide cells both constants were a median 2% above those of a method in VASP, whose static constant erred by about 25% against measured oxides. That one was 1.6 to 1.8 times too high for five of nine films with much La or Zr, and only 0.4 to 0.6 of the four highest measured constants, those of Nb₂O₅, SrTa₂O₆, LaLuO₃ and a bismuth borate.", "electronic_dielectric_constant": 3.92, "static_dielectric_constant": 14.2, "mean_born_charges_e": {"In": 3.23, "O": -2.02, "Si": 3.25, "Sn": 4.06}}, "run_times": ["r²SCAN+rVV10 relaxation, perturbation theory with a field and Allen–Feldman sums in our DFT code (97 atoms): 620 s on 16 vCPUs (AMD EPYC)."]}